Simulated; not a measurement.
{"formula": "BaWO4", "space_group": "I4_1/a", "property": "elastic stiffness", "method": {"name": "r²SCAN, from the stresses under strains of about 1% with the atoms relaxed, at 0 K", "program": "dft", "known_error": "In our tests of r²SCAN on semiconductors and insulators without moments, the bulk modulus was typically 6% from the measured one (167 crystals), and the shear modulus 4%, mostly too high (57)."}, "notes": ["The constants are the independent ones, in Voigt's notation, with x along a and y in the plane of a and b.", "The first three moduli are a polycrystal's, as Hill's means of Reuss's and Voigt's bounds, and they give the sound speeds and the Debye temperature. The hydrostatic bulk modulus is a single crystal's, in the limit of zero pressure. The minimum conductivity is Cahill's estimate of what vibrations alone would carry in the same solid fully disordered, at high temperature, and isn't the crystal's.", "An elastically stable crystal can still have unstable vibrations.", "The values leave out spin–orbit coupling.", "The remaining notes are on the crystal's structure and ground state.", "In a wide-gap oxide of Ti, V, Nb, Ta, Mo or W, the gap in r²SCAN is typically 0 to 15% below the measured edge of absorption, by our tests."], "values": {"bulk_modulus_GPa": 63.3, "shear_modulus_GPa": 26.2, "young_modulus_GPa": 69.1, "poisson_ratio": 0.32, "elastically_stable": true, "elastic_constants_GPa": {"C11": 98.9, "C12": 57.4, "C13": 44.2, "C33": 85.4, "C44": 28.5, "C66": 35.9, "C16": -11.3}, "density_g_per_cm3": 6.33, "hydrostatic_bulk_modulus_GPa": 62.8, "bulk_modulus_bounds_GPa": [62.8, 63.9], "shear_modulus_bounds_GPa": [24.7, 27.7], "universal_anisotropy_index": 0.63, "bulk_over_shear_modulus": 2.41, "young_moduli_along_x_y_z_GPa": [52.5, 52.5, 60.4], "linear_compressibilities_along_x_y_z_per_TPa": [4.36, 4.36, 7.19], "longitudinal_sound_speed_km_per_s": 3.94, "transverse_sound_speed_km_per_s": 2.04, "mean_sound_speed_km_per_s": 2.28, "debye_temperature_K": 265, "minimum_lattice_thermal_conductivity_W_per_m_K": 0.68}, "measured": ["The measured bulk modulus is 57 GPa, by high-pressure x-ray diffraction, on a powder (Panchal et al., arXiv:cond-mat/0310236, 2003).", "Crystals usually soften as they warm, so a modulus that is measured at room temperature tends to lie below the true one at 0 K.", "Measured: bulk modulus 57 GPa (scheelite, powder x-ray diffraction under pressure).", "Measured: bulk modulus 52 GPa (scheelite, 300 K, powder x-ray diffraction under pressure).", "Measured: bulk modulus 57 GPa.", "Measured: density 6.4 g/cm³ (tetragonal).", "Measured: density 6.35 g/cm³ (tetragonal)."], "structure": {"origin_choice": 2, "cell": {"a": 5.644, "c": 12.687}, "sites": [["Ba", "4a", 0, 0.25, 0.125], ["W", "4b", 0, 0.25, 0.625], ["O", "16f", 0.125, 0.0196, 0.7036]], "relaxed_in": "r²SCAN", "starting_structure": "a calculated one from the Materials Project"}, "ground_state": {"method": "r²SCAN", "program": "dft", "energy_above_hull_meV_per_atom": 0, "magnetic_order": "none"}, "run_times": {"this_property": ["r²SCAN relaxation in a fixed cell for the elastic constants, 5 runs (12 atoms, 5×5×5 k-mesh): from 4 s (1 step) to 42 s (6 steps) on 16 vCPUs (AMD EPYC), summing to 1.8 min."]}}